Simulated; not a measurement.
{"formula": "NiMn2O4", "space_group": "P1", "property": "orbital make-up of the electronic states", "method": {"name": "r²SCAN+U (U = 2.4 eV on Ni and 1.7 eV on Mn), with Löwdin's projections of the states", "program": "our DFT code", "known_error": "In our tests on eleven compounds of Cr to Ni, VASP's U, which acts on other orbitals than our DFT code's, gave the d states 1 to 9 points more of the valence edge, in one made the lowest empty state another band's, and moved the d states' centre up by up to 0.4 eV and the anion's p down by up to 0.6 in the five where those were compared, while another choice of orbitals often changes a share by 10 to 60% of itself."}, "notes": ["Our DFT code projects the states on free atoms' orbitals, made orthogonal by Löwdin's method, and our own script averages over energy, so counts and shares are approximate.", "A shell's centre is the mean energy of the middle 80% of its filled states, over all its element's atoms, and its marks are the means around their 10% and 90% points. Its count includes its share of the bonds, so a formally empty shell has one too.", "What a shell has below the lowest energy that is counted, as in the 2s bands of N, O and F, is left out, so its count can be short.", "Energies are from the valence-band top, and states are counted down to −12 eV. A shell may have gaps between its marks, so its centre is a mean and needn't be a level. Weight in a distant band can pull a mark far out, and the centre too.", "The U lowers the filled states of the shell that it acts on and raises the empty ones, so these figures depend on its size.", "The shares of the highest filled and the lowest empty state are means over any states that are degenerate with them. Those within 0.3 eV can differ, since a flatter band nearby can outweigh that state.", "The rest of the states lies in shells that aren't named, such as most elements' outer s, or in no orbital, as between the atoms. Most metals' empty p shells aren't projected on, so their neighbours' counts and shares take in part of that weight.", "The remaining notes are on the crystal's structure and ground state.", "In our tests on oxides, the gap in r²SCAN with a U missed measured ones by 0.5 eV on average, and was about as often too wide as too narrow.", "r²SCAN+U can choose the wrong magnetic order, or give one to a crystal that really has none.", "With a U, an order of the d orbitals can distort a crystal far more than it really does."], "caution": "The crystal's structure or ground state is in some doubt; see the notes after the results.", "values": {"filled_shells": {"Ni 3d": {"electrons_per_atom": 8.2, "centre_eV": -3.62, "lower_mark_eV": -6.3, "upper_mark_eV": -1.7}, "Mn 3d": {"electrons_per_atom": 4.9, "centre_eV": -4.16, "lower_mark_eV": -6.9, "upper_mark_eV": -1.4}, "O 2p": {"electrons_per_atom": 5.1, "centre_eV": -4.42, "lower_mark_eV": -6.7, "upper_mark_eV": -1.7}}, "shares_within_0.3_eV_of_the_valence_band_top_percent": {"O 2p": 52, "Mn 3d": 41, "Ni 3d": 4, "the rest": 4}, "shares_within_0.3_eV_of_the_conduction_band_bottom_percent": {"Mn 3d": 49, "O 2p": 35, "Ni 3d": 5, "the rest": 11}, "shares_of_the_highest_filled_state_percent": {"O 2p": 55, "Mn 3d": 38, "Ni 3d": 4, "the rest": 3}, "shares_of_the_lowest_empty_state_percent": {"Mn 3d": 50, "O 2p": 31, "Ni 3d": 5, "the rest": 14}, "other_spins_edge_below_the_valence_band_top_eV": 0.98, "other_spins_edge_above_the_conduction_band_bottom_eV": 1.17, "top_and_bottom_have_opposite_spins": false}, "structure": {"cell": {"a": 5.929, "b": 5.96, "c": 10.228, "alpha": 73.63, "beta": 73.64, "gamma": 60.81}, "sites": [["Ni", "1a", 0, 0, 0], ["Ni", "1a", 0.0714, 0.0625, 0.3115], ["Ni", "1a", 0.5744, 0.5644, 0.8144], ["Ni", "1a", 0.8356, 0.8008, 0.5625], ["Mn", "1a", 0.0706, 0.5629, 0.8141], ["Mn", "1a", 0.0722, 0.5663, 0.311], ["Mn", "1a", 0.1527, 0.1259, 0.6245], ["Mn", "1a", 0.3104, 0.3251, 0.0634], ["Mn", "1a", 0.5102, 0.4829, 0.5021], ["Mn", "1a", 0.5764, 0.0609, 0.3129], ["Mn", "1a", 0.5784, 0.0599, 0.8129], ["Mn", "1a", 0.6344, 0.6432, 0.1252], ["O", "1a", 0.1761, 0.2306, 0.948], ["O", "1a", 0.1805, 0.6917, 0.4193], ["O", "1a", 0.1977, 0.6534, 0.9394], ["O", "1a", 0.2128, 0.2138, 0.4138], ["O", "1a", 0.4067, 0.4528, 0.1803], ["O", "1a", 0.4273, 0.4198, 0.7141], ["O", "1a", 0.4276, 0.9956, 0.1858], ["O", "1a", 0.4879, 0.925, 0.6984], ["O", "1a", 0.6475, 0.2025, 0.9431], ["O", "1a", 0.7119, 0.1482, 0.4274], ["O", "1a", 0.7185, 0.7047, 0.9176], ["O", "1a", 0.7402, 0.6682, 0.4266], ["O", "1a", 0.9335, 0.9163, 0.203], ["O", "1a", 0.9457, 0.4559, 0.7049], ["O", "1a", 0.9742, 0.8908, 0.6971], ["O", "1a", 0.9842, 0.4295, 0.1903]], "relaxed_in": "r²SCAN+U (U = 2.4 eV on Ni and 1.7 eV on Mn)", "starting_structure": "a calculated one from the Materials Project"}, "ground_state": {"method": "r²SCAN+U", "program": "our DFT code", "energy_above_hull_meV_per_atom": 28, "magnetic_order": "ferrimagnetic"}, "notes_on_the_results": {"notes": ["The remaining notes are on the crystal's structure and ground state.", "The crystal's relaxation began in space group Cm with 28 atoms in the primitive cell, and didn't keep that symmetry.", "The crystal lies 28 meV per atom above another structure of this formula, one built by analogy with a form of NiAl₂O₄, in space group P4_122.", "The electrons with a U may settle in several states, and this is the lowest that a search found in this cell."]}, "run_times": {"this_property": ["Our DFT code, r²SCAN+U single point with density of states (28 atoms, 108 k-points, 726-point k-mesh for the density of states, spin-polarised): 9.7 min on 16 vCPUs (AMD EPYC)."]}}